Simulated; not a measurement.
{"formula": "Re", "space_group": "P6_3/mmc", "property": "sound speeds, the Debye temperature, and rough estimates of the thermal conductivity", "method": {"name": "Christoffel's equation for sound, starting from the crystal as relaxed in BLYP", "program": "dft", "run_in": "BLYP", "by_quantity": ["Debye temperature, longitudinal speed of sound, transverse speed of sound: BLYP, from the elastic constants"], "in_general": "The elastic constants, from strained cells in the ground state's own method, give the speeds and the Debye temperature. Cahill's model gives the conductivity of a glass, and Slack's formula a rough one for the crystal, with no scattering calculated and the anharmonicity guessed from Poisson's ratio. In our test on 51 measured crystals, with r²SCAN's elastic constants, Slack's was typically off by a factor of 2.6, either way. The ground state's own program gives the stresses. Our own scripts fit the elastic constants to them, and apply the published formulas."}, "structure": {"cell": {"a": 2.813, "c": 4.531}, "sites": [["Re", "2c", "1/3", "2/3", 0.25]], "relaxed_in": "BLYP", "starting_structure": "a measured one from the Crystallography Open Database"}, "values": {"longitudinal_sound_speed_of_a_polycrystal_in_km/s": 5.12, "shear_sound_speed_of_a_polycrystal_in_km/s": 2.73, "Debye_mean_of_the_sound_speeds_in_km/s": 3.05, "highest_sound_speed_in_any_direction_in_km/s": 5.4, "lowest_sound_speed_in_any_direction_in_km/s": 2.56, "acoustic_impedance_of_a_polycrystal_in_MRayl": 101.9, "Debye_temperature_from_the_elastic_constants_in_K": 364, "least_lattice_thermal_conductivity_at_300_K_by_Cahill's_model_in_W/(m_K)": 0.85, "lattice_thermal_conductivity_at_300_K_by_Slack's_formula_in_W/(m_K)": null}, "notes_on_the_results": {"notes": ["Sound, from the elastic constants by the DFT code's BLYP: in a polycrystal 5.12 km/s lengthwise and 2.73 in shear, from a bulk modulus of 323 GPa, a shear modulus of 149 GPa and a density of 19.91 g/cm³. Its acoustic impedance is 101.9 MRayl.", "The three waves' speeds in km/s are 5.18, 2.75 and 2.56 along a; 5.40, 2.56 and 2.56 along c. Over all directions they range from 2.56 to 5.40.", "Debye temperature: 364 K, from a mean speed of 3.05 km/s, which is over the single crystal's directions and weights the slowest waves most.", "Cahill's model gives 0.85 W/(m K) at 300 K for the conductivity that its lattice would have as a glass, which is roughly the least that it could have.", "In BLYP it is a metal, whose electrons carry and scatter heat, so Slack's estimate is left out."]}, "run_times": {"this_calculation": ["BLYP relaxation in a fixed cell for the elastic constants, 2 runs (2 atoms, 15,138 k-points, 1 step): 5 s each on 4 vCPUs (AMD EPYC).", "BLYP relaxation in a fixed cell for the elastic constants, 2 runs (2 atoms, 15,138 k-points): 95 s (12 steps) and 3.3 min (9 steps) on 16 vCPUs.", "Together these used 79 vCPU-minutes."]}}